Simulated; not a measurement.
{"formula": "NbCuSi", "space_group": "Pnma", "property": "relaxed structure and formation energy", "method": {"name": "r²SCAN", "program": "dft", "known_error": "On alloys and other crystals with few anions or none in our tests, it missed measured formation enthalpies by 0.05 eV per atom and volumes by 1.5% on average. Its competing phases and elements may have used any of our builds. Put on one zero, their energies agreed within 0.13 meV per atom in nine of ten, but about one magnetic run in fifty ended in another state."}, "notes": ["A learned potential took the relaxation's first steps, and DFT finished it. No distortion of lower symmetry was looked for, except any that an order of spins or orbitals brings, so the crystal may be unstable against one.", "The hull is built from a list of measured and predicted phases of these elements, in the same method. Most of those were relaxed by a learned potential and then loosely by DFT, which in a few left the potential's cell as it was.", "In our tests the cohesive energies of 22 transition metals missed by 0.4 eV per atom on average, and a compound carries its elements' errors in proportion.", "The states at the Fermi level are averaged over about 0.1 eV.", "The formation energy is relative to bcc Nb, fcc Cu and diamond Si."], "structure": {"cell": {"a": 6.27, "b": 3.686, "c": 7.231}, "sites": [["Nb", "4c", 0.0156, 0.25, 0.1697], ["Cu", "4c", 0.1562, 0.25, 0.571], ["Si", "4c", 0.2813, 0.25, 0.8803]], "relaxed_in": "r²SCAN", "before_relaxation": {"source": "a calculated one from the Alexandria database", "space_group": "Pnma", "cell": {"a": 6.304, "b": 3.703, "c": 7.319}, "sites": [["Nb", "4c", 0.0175, 0.25, 0.1692], ["Cu", "4c", 0.1534, 0.25, 0.5687], ["Si", "4c", 0.2778, 0.25, 0.8777]]}}, "values": {"formation_energy_eV_per_atom": -0.502, "energy_above_hull_meV_per_atom": 23, "cohesive_energy_eV_per_atom": 5.5, "band_gap_eV": 0.0, "states_at_fermi_level_per_eV_per_atom": 0.11, "unenhanced_sommerfeld_coefficient_mJ_per_K2_per_mol_of_atoms": 0.27, "density_g_per_cm3": 7.33, "volume_Å3_per_atom": 13.93, "magnetic_order": "none", "dimensions_of_bonding": 3, "is_polar": false, "nearest_neighbours_Å": {"Cu–Si": 2.33, "Nb–Si": 2.64}, "neighbours": {"Nb": "5 Si (2 at 2.64, 1 at 2.68 and 2 at 2.71 Å), 6 Cu (2 at 2.84, 3 at 2.85 and 1 at 3.03 Å) and 4 Nb (2 at 3.08 and 2 at 3.34 Å)", "Cu": "4 Si (2 at 2.33, 1 at 2.37 and 1 at 2.38 Å), 6 Nb (2 at 2.84, 3 at 2.85 and 1 at 3.03 Å) and 2 Cu at 2.88 Å [distorted cuboctahedron]", "Si": "4 Cu (2 at 2.33, 1 at 2.37 and 1 at 2.38 Å) and 5 Nb (2 at 2.64, 1 at 2.68 and 2 at 2.71 Å)"}, "shortest_distances_of_other_pairs_Å": {"Si–Si": 3.66}, "lowest_mixture_of_other_formulas": [{"formula": "Nb5Cu4Si4", "space_group": "I4/m", "share_of_atoms": 0.754, "formation_energy_eV_per_atom": -0.544, "structure_is_from": "the Materials Project"}, {"formula": "NbCuSi2", "space_group": "P4/nmm", "share_of_atoms": 0.174, "formation_energy_eV_per_atom": -0.454, "structure_is_from": "Alexandria"}, {"formula": "Cu4Si", "space_group": "P2_13", "share_of_atoms": 0.072, "formation_energy_eV_per_atom": -0.081, "structure_is_from": "our own calculations"}], "energy_above_that_mixture_meV_per_atom": -8}, "notes_on_the_results": {"notes": ["The crystal lies 23 meV per atom above another structure of this formula, one from OQMD in space group P4/nmm. That structure has a formation energy of −0.526 eV per atom and 13.9 Å³ per atom, and is listed with 6 atoms in its primitive cell. On its own mesh of k-points, that structure's gap is zero in r²SCAN.", "No lower state came from starting with parallel spins.", "It has no gap, as the valence and conduction bands overlap, by at least 0.37 eV."]}, "run_times": {"relaxation_and_ground_state": ["The learned potential PET-MAD, first guess at the structure, which DFT may not use (12 atoms): 12 s on 4 vCPUs (AMD EPYC).", "r²SCAN single point, 5 runs (12 atoms): from 18 s (60 k-points, spin-polarised) to 48 s (540 k-points) on 4 vCPUs (Intel Xeon), summing to 2.5 min.", "r²SCAN relaxation (12 atoms, 250 k-points, 6 steps): 21 s on 16 vCPUs (Intel Xeon).", "r²SCAN single point with band energies, 3 runs (12 atoms, 270 k-points): from 9 s (bands at 62 k-points) to 25 s (bands at 742 k-points) on 16 vCPUs (Intel Xeon), summing to 58 s.", "r²SCAN single point with band energies (12 atoms, 270 k-points, bands at 20 k-points): 25 s on 4 vCPUs (Intel Xeon).", "Together these used 34 vCPU-minutes."]}}